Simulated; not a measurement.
{"formula": "Ta6RhPd", "space_group": "Pm-3", "property": "relaxed structure and formation energy", "method": {"name": "r²SCAN", "program": "dft", "known_error": "On alloys and other crystals with few anions or none in our tests, it missed measured formation enthalpies by 0.05 eV per atom and volumes by 1.5% on average. Its competing phases and elements may have used any of our builds. Put on one zero, their energies agreed within 0.13 meV per atom in nine of ten, but about one magnetic run in fifty ended in another state."}, "notes": ["A learned potential took the relaxation's first steps, and DFT finished it. No distortion of lower symmetry was looked for, except any that an order of spins or orbitals brings, so the crystal may be unstable against one.", "The values with spin–orbit coupling rest on a further run, with no atom moved. All the others leave it out.", "The hull is built from a list of measured and predicted phases of these elements, in the same method. Most of those were relaxed by a learned potential and then loosely by DFT, which in a few left the potential's cell as it was.", "In our tests the cohesive energies of 22 transition metals missed by 0.4 eV per atom on average, and a compound carries its elements' errors in proportion.", "The states at the Fermi level are averaged over about 0.1 eV.", "The formation energy is relative to bcc Ta, fcc Rh and fcc Pd (ferromagnetic in r²SCAN, unlike the real metal; the moments lower that metal by about 10 meV per Pd atom).", "Our list of phases has no other structure of this formula, so none was compared."], "values": {"formation_energy_eV_per_atom": -0.263, "energy_above_hull_meV_per_atom": 21, "cohesive_energy_eV_per_atom": 7.42, "band_gap_eV": 0.0, "states_at_fermi_level_per_eV_per_atom": 0.63, "unenhanced_sommerfeld_coefficient_mJ_per_K2_per_mol_of_atoms": 1.49, "density_g_per_cm3": 15.75, "volume_Å3_per_atom": 17.07, "magnetic_order": "none", "formation_energy_with_spin_orbit_eV_per_atom": -0.263, "band_gap_with_spin_orbit_eV": 0.0, "states_at_fermi_level_with_spin_orbit_per_eV_per_atom": 0.66, "dimensions_of_bonding": 3, "is_polar": false, "nearest_neighbours_Å": {"Ta–Ta": 2.56, "Ta–Pd": 2.88, "Ta–Rh": 2.88}, "neighbours": {"Ta": "10 Ta (1 at 2.56, 1 at 2.59 and 8 at 3.15 Å), 2 Rh at 2.88 Å and 2 Pd at 2.88 Å", "Rh": "12 Ta at 2.88 Å [icosahedron]", "Pd": "12 Ta at 2.88 Å [icosahedron]"}, "lowest_mixture_of_other_formulas": [{"formula": "Ta2Pd", "space_group": "P4/nmm", "share_of_atoms": 0.375, "formation_energy_eV_per_atom": -0.267, "structure_is_from": "OQMD"}, {"formula": "Ta5Rh", "space_group": "C2/m", "share_of_atoms": 0.375, "formation_energy_eV_per_atom": -0.247, "structure_is_from": "Alexandria"}, {"formula": "Ta3Rh", "space_group": "Pm-3n", "share_of_atoms": 0.25, "formation_energy_eV_per_atom": -0.364, "structure_is_by_analogy": true}], "energy_above_that_mixture_meV_per_atom": 21}, "structure": {"cell": {"a": 5.15}, "sites": [["Ta", "6f", 0.2489, 0, 0.5], ["Rh", "1a", 0, 0, 0], ["Pd", "1b", 0.5, 0.5, 0.5]], "relaxed_in": "r²SCAN", "before_relaxation": {"source": "a guess, made by putting other elements into a known structure and scaling its cell", "space_group": "Pm-3", "cell": {"a": 5.179}, "sites": [["Ta", "6f", 0.248, 0, 0.5], ["Rh", "1a", 0, 0, 0], ["Pd", "1b", 0.5, 0.5, 0.5]]}}, "notes_on_the_results": {"notes": ["No lower state came from starting with parallel spins."]}, "run_times": {"relaxation_and_ground_state": ["The learned potential PET-MAD, first guess at the structure, which DFT may not use (8 atoms): 10 s on 4 vCPUs (Intel Xeon).", "r²SCAN single point, 5 runs (8 atoms): from 6 s (5×5×5 k-mesh, spin-polarised) to 10 s (250 k-points, spin-polarised, light settings) on 4 vCPUs, summing to 38 s.", "r²SCAN relaxation (8 atoms, 250 k-points, 5 steps): 13 s on 4 vCPUs (AMD EPYC).", "r²SCAN single point with band energies (8 atoms, 432 k-points, bands at 100 k-points): 15 s on 4 vCPUs (AMD EPYC).", "r²SCAN single point with density of states (8 atoms, 128 k-points, 1,024-point k-mesh for the density of states): 14 s on 4 vCPUs (AMD EPYC).", "r²SCAN+SOC single point with density of states (8 atoms, 128 k-points, 1,024-point k-mesh for the density of states): 16 s on 16 vCPUs (AMD EPYC).", "Together these used 10 vCPU-minutes."]}}